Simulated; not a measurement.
{"formula": "Fe2O3", "space_group": "R-3c", "property": "the elastic constants, and the bulk, shear and Young's moduli, in a hybrid", "method": {"name": "small strains in a hybrid, starting from the crystal as relaxed in PBE0", "program": "dft", "run_in": "PBE0", "as_run": ["The DFT code strained the relaxed crystal in PBE0. Its stresses aren't corrected for its coarse k-mesh, since we make no such correction for a magnetic insulator."], "in_general": "The crystal is strained slightly along each independent direction, in the hybrid that relaxed it and its own magnetic order. Each cell's atoms are relaxed on a coarse k-mesh, and r²SCAN's change of stress on a fine one corrects for that, except in a magnetic or correlated insulator, or where a strain nearly closes r²SCAN's gap. The moduli are Hill's means at 0 K. The DFT code relaxes the crystal and each strained cell's atoms, and gives the stresses. Our own scripts combine them and fit the constants."}, "notes": ["The DFT code strained the relaxed crystal in PBE0. Its stresses aren't corrected for its coarse k-mesh, since we make no such correction for a magnetic insulator."], "structure": {"cell": {"a": 5.028, "c": 13.746}, "sites": [["Fe", "12c", 0, 0, 0.1446], ["O", "18e", 0.3062, 0, 0.25]], "relaxed_in": "PBE0", "starting_structure": "a measured one from the Crystallography Open Database"}, "values": {"bulk_modulus_in_GPa": 221, "shear_modulus_in_GPa": 94, "Young's_modulus_in_GPa": 247}, "notes_on_the_results": {"notes": ["Elastic constants in GPa (atoms relaxed under strains of about 1%, x along a and y in the plane of a and b): C₁₁ = 372, C₁₂ = 177, C₁₃ = 143, C₃₃ = 329, C₄₄ = 88.3, C₁₄ = 16.2.", "A polycrystal, by Hill's mean: bulk modulus 221 GPa, shear modulus 93.9 GPa, Young's modulus 247 GPa, Poisson's ratio 0.31."]}, "run_times": {"this_calculation": ["PBE0 relaxation in a fixed cell for the elastic constants, 5 runs (10 atoms, 4×4×4 k-mesh, spin-polarised): from 26 s (3 steps) to 73 s (4 steps) on 16 vCPUs, summing to 4.3 min."]}}